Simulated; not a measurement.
{"formula": "CsSnCl3", "space_group": "Pm-3m", "property": "the band gap in the modified Becke–Johnson potential, a semilocal stand-in for a hybrid", "method": {"name": "the mBJ potential, starting from the crystal as relaxed in r²SCAN+rVV10", "program": "VASP 6.6.1", "run_in": "mBJ", "in_general": "Tran and Blaha's potential (2009) is made for gaps. It is self-consistent on the ground state's structure and magnetic order, without spin–orbit coupling. In our tests against measured gaps, it erred by 0.2 eV without bias for 29 common s–p semiconductors, where r²SCAN was 0.55 too low. mBJ averaged 0.7 too low for wide-gap insulators, 0.4 for empty d shells and 1.3 for copper(I). Open d shells can be far off. VASP gives the potential and its levels, and our own scripts find the band edges.", "caveats": ["The authors of mBJ fitted its two parameters to the measured band gaps of 23 solids, and this crystal may have been among them."]}, "values": {"band_gap_in_mBJ_in_eV": 1.38, "excess_of_the_least_direct_gap_over_the_band_gap_in_mBJ_in_eV": 0}, "structure": {"cell": {"a": 5.521}, "sites": [["Cs", "1a", 0, 0, 0], ["Sn", "1b", 0.5, 0.5, 0.5], ["Cl", "3c", 0, 0.5, 0.5]], "relaxed_in": "r²SCAN+rVV10", "starting_structure": "a calculated one from the Materials Project"}, "notes_on_the_results": {"notes": ["Band gap in mBJ, by VASP, on the structure that r²SCAN+rVV10 gave: 1.38 eV, direct, at R.", "The potential's strength c, which follows from the cell's mean of |∇ρ|/ρ, is 1.34. Becke and Johnson's own potential has c = 1.", "Band gap in r²SCAN+rVV10 itself, by our DFT code in the ground state: 0.81 eV, direct, at R."]}, "run_times": {"this_calculation": ["VASP, mBJ ground state and band-edge search (5 atoms, 108 k-points): 59 s on 16 vCPUs (Intel Xeon)."]}}